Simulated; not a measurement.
{"formula": "RbAg2TcCl8", "space_group": "P-1", "property": "band gap", "method": {"name": "HSE06, without phonons or spin–orbit coupling", "program": "dft", "known_error": "In our one test on a magnet of a 4d or 5d metal HSE06's gap was about 2 eV wider than the measured one, and in 44 magnetic insulators of 3d metals it missed by 0.7 eV on average."}, "notes": ["Whether the gap is direct is judged in the zone of the magnetic cell, which is twice as large as the crystal's primitive cell and folds its bands.", "The remaining notes are on the crystal's structure and ground state.", "Without a U, r²SCAN+rVV10 can turn an insulating oxide or halide with moments into a metal.", "r²SCAN+rVV10 can give a metal moments that are too large, or that the real one lacks, and can choose the wrong order."], "caution": "The crystal's structure or ground state is in some doubt; see the notes after the results.", "structure": {"cell": {"a": 6.388, "b": 6.169, "c": 7.818, "alpha": 77.56, "beta": 85.49, "gamma": 85.59}, "sites": [["Rb", "1a", 0, 0, 0], ["Ag", "2i", 0.4762, 0.5288, 0.2294], ["Tc", "1g", 0, 0.5, 0.5], ["Cl", "2i", 0.0413, 0.5544, 0.784], ["Cl", "2i", 0.1811, 0.8204, 0.3801], ["Cl", "2i", 0.3246, 0.2838, 0.5183], ["Cl", "2i", 0.4906, 0.2151, 0.0654]], "relaxed_in": "r²SCAN+rVV10", "starting_structure": "a calculated one from the Alexandria database"}, "values": {"band_gap_eV": 0.12, "gap_type": "direct", "least_direct_gap_eV": 0.12}, "ground_state": {"method": "r²SCAN+rVV10", "program": "dft", "energy_above_hull_meV_per_atom": 51, "band_gap_eV": 0.0, "magnetic_order": "antiferromagnetic"}, "notes_on_the_results": {"notes": ["The remaining notes are on the crystal's structure and ground state.", "The crystal's relaxation moved far from the starting structure."]}, "run_times": {"this_property": ["HSE06 single point with band energies, 3 runs (24 atoms, 20 k-points, spin-polarised): from 94 s (bands at 7 k-points) to 2.2 min (bands at 8 k-points) on 32 vCPUs (Intel Xeon), summing to 5.4 min.", "PBEsol+U single point, 6 runs (24 atoms, 6 k-points, spin-polarised): 10 to 19 s each on 4 vCPUs, summing to 71 s.", "PBEsol+U search for the lowest filling of the orbitals (24 atoms, 6 k-points, spin-polarised, light settings): 8 s on 4 vCPUs (AMD EPYC).", "Together these used 3.0 vCPU-hours."]}}